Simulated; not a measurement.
{"formula": "Sr11LaFe6Mo6O36", "space_group": "P1", "property": "relaxed structure and formation energy", "method": {"name": "r²SCAN+U (U = 2.5 eV on Fe and 2.7 eV on Mo)", "program": "dft", "known_error": "On oxides and halides with a U in our tests, it missed measured formation enthalpies by 0.03 eV per atom and volumes by 1% on average. Its competing phases and elements may have used any of our builds. Put on one zero, their energies agreed within 0.13 meV per atom in nine of ten, but about one magnetic run in fifty ended in another state."}, "notes": ["DFT took every step of the relaxation. No distortion of lower symmetry was looked for, except any that an order of spins or orbitals brings, so the crystal may be unstable against one.", "The hull is built from a list of measured and predicted phases of these elements, in the same method. Most of those were relaxed by a learned potential and then loosely by DFT, which in a few left the potential's cell as it was.", "The energies of the metals with a U, and of O₂, F₂ and Cl₂, each have a shift that is fitted to measured formation enthalpies.", "A label such as Sr1 counts that element's sites, in the structure's order.", "The formation energy is relative to fcc Sr (ferromagnetic in r²SCAN, unlike the real metal; the moments lower that metal by about 8 meV per Sr atom), double hcp La, Fe's fitted energy, Mo's fitted energy and O₂'s fitted energy.", "Our list of phases has no other structure of this formula, so none was compared.", "The relaxed crystal is itself among the listed phases, one from the Materials Project.", "The gap in r²SCAN+U may be too narrow, but a U on Mo or W can also open a gap in a crystal that is really a metal.", "r²SCAN+U can choose the wrong magnetic order, or give one to a crystal that really has none."], "caution": "Some of these results are doubtful; see the notes after them.", "structure": {"cell": {"a": 5.589, "b": 9.674, "c": 14.798, "alpha": 77.81, "beta": 79.17, "gamma": 73.78}, "sites": [["Sr", "1a", 0, 0, 0], ["Sr", "1a", -0.003, 0.2489, 0.7525], ["Sr", "1a", 0.3246, 0.7528, 0.5827], ["Sr", "1a", 0.3258, 1.0004, 0.3317], ["Sr", "1a", 0.3333, 0.4935, 0.8318], ["Sr", "1a", 0.3328, 0.2408, 0.0805], ["Sr", "1a", 0.6505, 0.7626, 0.9169], ["Sr", "1a", 0.6607, 0.4957, 0.1697], ["Sr", "1a", 0.6541, 0.2553, 0.413], ["Sr", "1a", 0.9947, 0.7538, 0.2502], ["Sr", "1a", 0.9985, 0.5021, 0.4972], ["La", "1a", 0.6576, 0.0032, 0.6748], ["Fe", "1a", 0.1585, 0.8819, 0.7927], ["Fe", "1a", 0.1616, 0.3778, 0.2929], ["Fe", "1a", 0.4901, 0.3736, 0.6277], ["Fe", "1a", 0.4952, 0.874, 0.121], ["Fe", "1a", 0.497, 0.1257, 0.8743], ["Fe", "1a", 0.8312, 0.8755, 0.4579], ["Mo", "1a", 0.1574, 0.6255, 0.0429], ["Mo", "1a", 0.1561, 0.1271, 0.5393], ["Mo", "1a", 0.497, 0.6273, 0.3752], ["Mo", "1a", 0.8259, 0.1237, 0.2106], ["Mo", "1a", 0.8273, 0.6282, 0.7067], ["Mo", "1a", 0.8278, 0.3741, 0.9571], ["O", "1a", 0.0068, 0.2254, 0.2589], ["O", "1a", 0.0191, 0.7189, 0.758], ["O", "1a", 0.1504, 0.9862, 0.1702], ["O", "1a", 0.1503, 0.4944, 0.6575], ["O", "1a", 0.1783, 0.2657, 0.4216], ["O", "1a", 0.1771, 0.7577, 0.9262], ["O", "1a", 0.1231, 0.9867, 0.6605], ["O", "1a", 0.1388, 0.4894, 0.1566], ["O", "1a", 0.1835, 0.7649, 0.4234], ["O", "1a", 0.1773, 0.2687, 0.9186], ["O", "1a", 0.2979, 0.5283, 0.3232], ["O", "1a", 0.3056, 0.0235, 0.8206], ["O", "1a", 0.3636, 0.7186, 0.0944], ["O", "1a", 0.3776, 0.2174, 0.5926], ["O", "1a", 0.4543, 0.9944, 0.4988], ["O", "1a", 0.4714, 0.4852, 0.9949], ["O", "1a", 0.5176, 0.7586, 0.2606], ["O", "1a", 0.4727, 0.9875, -0.0018], ["O", "1a", 0.4859, 0.4907, 0.4896], ["O", "1a", 0.5265, 0.261, 0.7508], ["O", "1a", 0.5018, 0.2611, 0.2516], ["O", "1a", 0.511, 0.767, 0.7514], ["O", "1a", 0.6433, 0.0234, 0.1623], ["O", "1a", 0.6444, 0.5328, 0.654], ["O", "1a", 0.6919, 0.7259, 0.4288], ["O", "1a", 0.6975, 0.2246, 0.9265], ["O", "1a", 0.8107, 0.9841, 0.8263], ["O", "1a", 0.8107, 0.4893, 0.3273], ["O", "1a", 0.8355, 0.7778, 0.5916], ["O", "1a", 0.7999, 0.9898, 0.3313], ["O", "1a", 0.8047, 0.4877, 0.8238], ["O", "1a", 0.8524, 0.2576, 0.0896], ["O", "1a", 0.8518, 0.7636, 0.0908], ["O", "1a", 0.8647, 0.2637, 0.5869], ["O", "1a", 0.944, 0.0354, 0.4924], ["O", "1a", 0.9525, 0.5295, -0.0092]], "relaxed_in": "r²SCAN+U (U = 2.5 eV on Fe and 2.7 eV on Mo)", "before_relaxation": {"source": "a calculated one from the Materials Project", "space_group": "P1", "cell": {"a": 5.637, "b": 9.79, "c": 15.084, "alpha": 78.26, "beta": 79.42, "gamma": 73.57}, "sites": [["Sr", "1a", 0, 0, 0], ["Sr", "1a", 0.0005, 0.2422, 0.7572], ["Sr", "1a", 0.3275, 0.7478, 0.5855], ["Sr", "1a", 0.329, 0.9967, 0.3338], ["Sr", "1a", 0.3351, 0.4899, 0.8344], ["Sr", "1a", 0.3361, 0.2397, 0.0831], ["Sr", "1a", 0.6532, 0.7625, 0.9199], ["Sr", "1a", 0.6607, 0.5033, 0.1711], ["Sr", "1a", 0.6629, 0.2501, 0.4197], ["Sr", "1a", 0.9965, 0.7528, 0.2507], ["Sr", "1a", 0.9982, 0.4993, 0.5026], ["La", "1a", 0.6501, 0.0059, 0.6806], ["Fe", "1a", 0.1623, 0.8766, 0.7958], ["Fe", "1a", 0.1642, 0.3727, 0.2951], ["Fe", "1a", 0.4933, 0.3726, 0.6291], ["Fe", "1a", 0.4956, 0.8749, 0.1251], ["Fe", "1a", 0.4975, 0.1214, 0.8791], ["Fe", "1a", 0.8321, 0.8746, 0.4615], ["Mo", "1a", 0.1609, 0.6256, 0.0453], ["Mo", "1a", 0.1631, 0.1223, 0.5439], ["Mo", "1a", 0.4984, 0.6245, 0.3774], ["Mo", "1a", 0.8282, 0.1227, 0.2127], ["Mo", "1a", 0.8297, 0.6266, 0.7094], ["Mo", "1a", 0.8306, 0.373, 0.9603], ["O", "1a", 0.0303, 0.2327, 0.2473], ["O", "1a", 0.0344, 0.7306, 0.7449], ["O", "1a", 0.1406, 0.9837, 0.1658], ["O", "1a", 0.1437, 0.4829, 0.663], ["O", "1a", 0.1634, 0.2498, 0.4192], ["O", "1a", 0.1629, 0.743, 0.923], ["O", "1a", 0.163, 0.9968, 0.6682], ["O", "1a", 0.164, 0.5023, 0.1661], ["O", "1a", 0.1823, 0.764, 0.4254], ["O", "1a", 0.1856, 0.2674, 0.9235], ["O", "1a", 0.2922, 0.5198, 0.3418], ["O", "1a", 0.2925, 0.013, 0.8388], ["O", "1a", 0.3737, 0.7306, 0.0813], ["O", "1a", 0.3894, 0.2229, 0.5819], ["O", "1a", 0.4594, 0.9851, 0.4977], ["O", "1a", 0.4716, 0.4812, 0.9976], ["O", "1a", 0.4984, 0.7499, 0.2533], ["O", "1a", 0.5003, 0.9979, 0.0034], ["O", "1a", 0.5028, 0.4962, 0.5028], ["O", "1a", 0.5091, 0.2418, 0.7482], ["O", "1a", 0.5155, 0.2687, 0.2589], ["O", "1a", 0.5204, 0.7728, 0.7549], ["O", "1a", 0.6272, 0.0163, 0.1783], ["O", "1a", 0.6275, 0.5191, 0.674], ["O", "1a", 0.6995, 0.7301, 0.4139], ["O", "1a", 0.7065, 0.2334, 0.9132], ["O", "1a", 0.8074, 0.9801, 0.8242], ["O", "1a", 0.8142, 0.4848, 0.33], ["O", "1a", 0.8223, 0.753, 0.5858], ["O", "1a", 0.8253, 0.9992, 0.338], ["O", "1a", 0.8262, 0.5034, 0.833], ["O", "1a", 0.8295, 0.2455, 0.0888], ["O", "1a", 0.8553, 0.7656, 0.0921], ["O", "1a", 0.8669, 0.2599, 0.5905], ["O", "1a", 0.9367, 0.0165, 0.5133], ["O", "1a", 0.949, 0.5164, 0.0093]]}}, "values": {"formation_energy_eV_per_atom": -2.584, "energy_above_hull_meV_per_atom": 5, "band_gap_eV": 0.49, "gap_is_direct": false, "least_direct_gap_eV": 0.76, "density_g_per_cm3": 5.78, "volume_Å3_per_atom": 12.4, "magnetic_order": "ferrimagnetic", "kind_of_order_is_decided_in_this_method": true, "net_moment_μB_per_formula_unit": 9.0, "dimensions_of_bonding": 3, "is_polar": true, "nearest_neighbours_Å": {"Mo–O": 1.88, "Fe–O": 1.92, "La–O": 2.46, "Sr–O": 2.5}, "neighbours": {"Sr1, Sr5 and Sr7": "12 O at 2.53 to 3.14 Å [SrO₁₂ cuboctahedron]", "Sr2, Sr3, Sr6 and Sr11": "11 O at 2.51 to 3.10 Å [1 more O at 3.15 to 3.21 Å]", "Sr4, Sr8, Sr9 and Sr10": "12 O at 2.50 to 3.12 Å [SrO₁₂ cuboctahedron]", "La": "12 O at 2.46 to 3.09 Å [distorted LaO₁₂ cuboctahedron]", "Fe1, Fe2, Fe3, Fe4, Fe5 and Fe6": "6 O at 1.92 to 2.14 Å [FeO₆ octahedron, uneven bonds, angles 85 to 98°]", "Mo1, Mo2, Mo3, Mo4 and Mo5": "6 O at 1.88 to 2.04 Å [MoO₆ octahedron, angles 85 to 93°]", "Mo6": "6 O at 1.95 to 2.05 Å [MoO₆ octahedron]", "O1, O3, O4, O6, O8, O9, O10, O11, O13, O19, O21, O23, O25, O26, O28 and O30": "1 Mo at 1.90 to 2.02 Å, 1 Fe at 1.96 to 2.12 Å (Mo–O–Fe 160 to 173°) and 4 Sr at 2.51 to 3.14 Å", "O2 and O24": "1 Mo at 1.90 to 1.91 Å, 1 Fe at 2.10 to 2.13 Å (Mo–O–Fe 161 to 162°) and 3 Sr at 2.54 to 2.88 Å", "O5, O17 and O33": "1 Mo at 1.90 to 1.97 Å, 1 Fe at 1.99 to 2.14 Å (Mo–O–Fe 164 to 167°) and 4 Sr (2 at 2.61 to 2.66 and 2 at 2.97 to 3.00 Å)", "O7": "1 Mo at 2.02 Å, 1 Fe at 2.02 Å (Mo–O–Fe 162°), 2 La at 2.53 and 3.08 Å and 2 Sr at 2.63 and 2.98 Å", "O12 and O27": "2 Fe at 1.93 to 2.01 Å (164 to 165° apart), 3 Sr (1 at 2.52 to 2.57 and 2 at 2.88 to 3.00 Å) and 1 La at 2.50 to 2.63 Å", "O14": "1 Fe at 1.98 Å, 1 Mo at 2.04 Å (Fe–O–Mo 158°), 1 La at 2.46 Å and 2 Sr at 2.82 and 2.88 Å", "O15": "1 Mo at 1.88 Å, 1 Fe at 2.14 Å (Mo–O–Fe 168°), 3 Sr (1 at 2.63, 1 at 2.69 and 1 at 2.99 Å) and 1 La at 3.06 Å", "O16 and O31": "2 Mo at 1.97 to 2.05 Å (165 to 166° apart) and 4 Sr (2 at 2.60 to 2.68 and 2 at 3.00 to 3.09 Å)", "O18": "2 Fe at 1.92 and 2.03 Å (169° apart) and 4 Sr at 2.57 to 2.99 Å", "O20": "2 Fe at 1.93 and 2.02 Å (166° apart), 3 Sr (1 at 2.60, 1 at 2.64 and 1 at 2.99 Å) and 1 La at 2.81 Å", "O22 and O29": "1 Mo at 1.99 Å, 1 Fe at 2.01 to 2.03 Å (Mo–O–Fe 161 to 170°), 1 La at 2.59 to 2.60 Å and 3 Sr at 2.66 to 3.10 Å", "O32": "2 Mo at 1.98 and 2.05 Å (168° apart) and 4 Sr at 2.62 to 2.98 Å", "O34": "1 Mo at 1.91 Å, 1 Fe at 2.11 Å (Mo–O–Fe 163°), 3 Sr (1 at 2.63, 1 at 2.65 and 1 at 3.05 Å) and 1 La at 3.01 Å", "O35": "1 Mo at 1.96 Å, 1 Fe at 2.01 Å (Mo–O–Fe 158°), 2 Sr at 2.50 and 2.89 Å and 1 La at 2.87 Å", "O36": "2 Mo at 2.00 and 2.01 Å (161° apart) and 3 Sr (1 at 2.58, 1 at 2.84 and 1 at 2.87 Å)"}, "shortest_distances_of_other_pairs_Å": {"La–Fe": 3.29, "Sr–Fe": 3.3, "Sr–Mo": 3.37, "La–Mo": 3.44, "Sr–La": 3.84, "Sr–Sr": 3.84, "Fe–Fe": 3.89, "Fe–Mo": 3.9, "Mo–Mo": 3.95}, "lowest_mixture_of_other_formulas": [{"formula": "Sr2FeMoO6", "space_group": "P2_1/c", "share_of_atoms": 0.833, "formation_energy_eV_per_atom": -2.558, "structure_is_from": "our own calculations"}, {"formula": "LaFeO3", "space_group": "Pnma", "share_of_atoms": 0.083, "formation_energy_eV_per_atom": -2.848, "structure_is_from": "the Materials Project"}, {"formula": "SrMoO3", "space_group": "P-1", "share_of_atoms": 0.083, "formation_energy_eV_per_atom": -2.637, "structure_is_from": "the Materials Project"}], "energy_above_that_mixture_meV_per_atom": 5}, "notes_on_the_results": {"notes": ["Through its 11 to 12 O, each Sr shares faces with 3 to 6 Sr, 0 to 2 La, 3 to 5 Fe and 2 to 5 Mo, edges with 0 to 1 Sr, 0 to 1 Fe and 0 to 2 Mo, and corners with 9 to 12 Sr and 0 to 3 La. Through its 12 O, La shares faces with 6 Sr, 5 Fe and 3 Mo, and corners with 9 Sr and 2 La. Through its 6 O, each Fe shares faces with 5 to 8 Sr and 0 to 2 La, edges with 0 to 2 Sr, and corners with 0 to 4 Fe (Fe–O–Fe 164 to 169°) and 2 to 6 Mo. Through its 6 O, each Mo shares faces with 4 to 8 Sr and 0 to 2 La, edges with 0 to 2 Sr, and corners with 2 to 6 Fe and 0 to 4 Mo (Mo–O–Mo 161 to 168°).", "Started from a learned potential's guess instead, DFT ends with 25 of the 60 atoms over 0.15 Å from the places that are given, by up to 0.57 Å for O, and with other spins. That is 16 meV higher for all 60 atoms together, though on another k-mesh.", "Occupations of the d shells' natural orbitals, out of 1 for each spin, with U = 2.5 eV on Fe and 2.7 eV on Mo: Fe1, majority 1.00 × 3, 0.99 × 2 and minority 0.27, 0.23, 0.12, 0.11 × 2; Fe2, majority 1.00 × 3, 0.99 × 2 and minority 0.24, 0.22, 0.14 × 2, 0.12; Fe3, majority 1.00 × 3, 0.99 × 2 and minority 0.26, 0.22, 0.14, 0.12, 0.10; Fe4, majority 1.00 × 3, 0.99 × 2 and minority 0.24, 0.23, 0.13, 0.12 × 2. Other sites are left out.", "The electrons with a U may settle in several states, and this is the lowest that a search found in this cell.", "The band gap is indirect, from the zone-boundary point k = (0.5, 0.5, 0.5) to the zone-boundary point k = (0, 0.5, 0.5). Both edges of the gap belong to the minority spin. The least direct gap within one spin lies at the zone-boundary point k = (0, 0.5, 0.5). Here k is in the reciprocal axes of the conventional cell."]}, "run_times": {"relaxation_and_ground_state": ["The learned potential PET-OMat, first guess at the structure, which DFT may not use (60 atoms): 26 s on 4 vCPUs (AMD EPYC).", "r²SCAN+U single point, 78 runs (60 atoms): from 48 s (8 k-points, spin-polarised, light settings) to 18 min (30 k-points, spin-polarised, light settings) on 4 vCPUs, summing to 7.5 h.", "r²SCAN+U single point, 107 runs: from 41 s (120 atoms, 4 k-points, spin-polarised, light settings) to 7.5 min (120 atoms, 32 k-points, spin-polarised) on 16 vCPUs, summing to 4.9 h.", "r²SCAN+U single point, 26 runs (spin-polarised): from 6 s (60 atoms, 20 k-points, light settings) to 22 s (60 atoms, 24 k-points, light settings) on one H100 GPU, summing to 4.1 min.", "r²SCAN+U search for the lowest filling of the orbitals (60 atoms, 6 k-points, spin-polarised, light settings): 15 min on 16 vCPUs (AMD EPYC).", "r²SCAN+U search for the lowest filling of the orbitals (120 atoms, 3 k-points, spin-polarised, light settings): 11 s on one H100 GPU.", "r²SCAN+U search for the lowest filling of the orbitals (60 atoms, 6 k-points, spin-polarised, light settings): 2.7 min on 4 vCPUs (Intel Xeon 6975P-C).", "r²SCAN+U relaxation, 18 runs: from 1.8 min (60 atoms, 64 k-points, 2 steps) to 31 min (120 atoms, 16 k-points, spin-polarised, 18 steps) on 16 vCPUs, summing to 3.3 h.", "r²SCAN+U search for the lowest filling of the orbitals, with its SCF unconverged (60 atoms, 6 k-points, spin-polarised, light settings): 32 min on 4 vCPUs (Intel Xeon Platinum 8259CL).", "r²SCAN+U single point, 20 runs (spin-polarised): from 16 s (60 atoms, 24 k-points, light settings) to 2.9 min (60 atoms, 16 k-points) on one H100 GPU, summing to 11 min.", "r²SCAN+U single point, 49 runs (spin-polarised): from 2.2 min (60 atoms, 24 k-points, light settings) to 82 min (60 atoms, 16 k-points) on 16 vCPUs, summing to 9.3 h.", "r²SCAN+U single point (60 atoms, 8 k-points, spin-polarised, light settings): 6.6 min on 4 vCPUs (Intel Xeon 6975P-C).", "r²SCAN+U single point with band energies, 2 runs (60 atoms, 64 k-points, spin-polarised): 4.9 min (bands at 45 k-points) and 5.0 min (bands at 125 k-points) on 16 vCPUs.", "Together these used 320 vCPU-hours and 16 min of an H100."]}}